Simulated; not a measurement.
{"formula": "Na2Pb3ThS6", "space_group": "C2/m", "property": "spin–orbit splittings at the band edges", "method": {"name": "r²SCAN with spin–orbit coupling", "program": "dft", "known_error": "In our tests on 11 semiconductors with no atom heavier than tellurium, r²SCAN's split-off energies were typically 5% under the measured ones (in Carrier and Wei, arXiv:cond-mat/0403409), while its gaps are usually too narrow, and its spin splittings have had only one test against measurement (Sakano et al., arXiv:1205.3005)."}, "notes": ["The bands, and so the gap, were made self-consistent with spin–orbit coupling, with no atom moved.", "The crystal has an inversion, which with time reversal keeps every level twofold, so no band's spins are split.", "Coordinates of k are in the reciprocal axes of the conventional cell.", "The remaining notes are on the crystal's structure and ground state.", "The gap in r²SCAN+rVV10 is typically 20 to 30% too narrow, by our tests.", "With spin–orbit coupling a gap in r²SCAN+rVV10 is usually too narrow, so it needn't be nearer the real one than the gap without."], "structure": {"cell": {"a": 7.135, "b": 12.322, "c": 7.242, "beta": 108.69}, "sites": [["Na", "4g", 0, 0.167, 0], ["Pb", "2c", 0, 0, 0.5], ["Pb", "4h", 0, 0.3323, 0.5], ["Th", "2b", 0, 0.5, 0], ["S", "4i", 0.2652, 0, 0.2466], ["S", "8j", 0.238, 0.3416, 0.234]], "relaxed_in": "r²SCAN+rVV10", "starting_structure": "a calculated one from the Alexandria database"}, "values": {"r²SCAN_gap_without_the_coupling_eV": 2.42, "r²SCAN_gap_with_the_coupling_eV": 2.0, "valence_top_at": "zone-boundary point k = (0, 0, 0.5)", "conduction_bottom_at": "zone-boundary point k = (0, 0, 0.5)", "valence_spin_splitting_meV": 0, "valence_spin_splitting_coefficient_α_eV_Å": 0, "conduction_spin_splitting_meV": 0, "conduction_spin_splitting_coefficient_α_eV_Å": 0}, "ground_state": {"method": "r²SCAN+rVV10", "program": "dft", "energy_above_hull_meV_per_atom": 8, "magnetic_order": "none"}, "notes_on_the_results": {"notes": ["Without the coupling, neither edge is a threefold level that lies clear of the other bands, so no split-off energy is given."]}, "run_times": {"this_property": ["r²SCAN single point, 2 runs (12 atoms): 7 s (32 k-points) and 19 s (135 k-points) on 4 vCPUs (AMD EPYC).", "r²SCAN single point with band energies (12 atoms, 32 k-points, bands at 79 k-points): 7 s on 16 vCPUs (AMD EPYC).", "r²SCAN single point with band energies (12 atoms, 32 k-points, bands at 14 k-points): 8 s on 4 vCPUs (AMD EPYC).", "r²SCAN+SOC single point with band energies (12 atoms, 32 k-points, with a search for the band edges over many further k-points): 11 s on 16 vCPUs (AMD EPYC).", "Together these used 7.1 vCPU-minutes."]}}